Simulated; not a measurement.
{"kind": "the pinning of a ferroelectric domain wall by a point defect", "material": "AlN", "phase": "wurtzite (P6₃mc), whose non-polar parent has flat hexagonal layers. That phase is assumed, and needn't be the stable one, nor switch in practice", "condition": "on its own relaxed lattice", "wall": "180° wall on (10-10), the zigzag inversion boundary IDB*", "defect": "Sc in place of Al, neutral", "site": "at (0.333, 0.667, 0) of the non-polar parent's cell", "method": "Plane-wave PAW DFT at 0 K, with no applied field and no zero-point energy, in our DFT code, whose builds are named with the runs below. The main method is r²SCAN+rVV10, on whose forces the structures were relaxed. The periodic cell has 432 sites and two walls, and is 24 Å long. Its vectors are held at the clean cell's, midway through a step. The defect repeats every 12.4 Å along the wall, one to 185 Å², and every energy is for that area. One wall was put at 4 places, 2.7 Å apart. At each, the defect began on its own site, wherever the switching had carried that, and its diffusion wasn't searched. Deep in a domain the defect lies 7.2 Å or more from either wall. Each time DFT relaxed it, the learned potential PET-MAD then relaxed 11 shaken copies, and DFT tried the lowest other forms that it found, and those from the wall's other places, if any. A wall's stated distance leaves out any slide or lean of under a fifth of a step. At its lowest place, the host's moves and any empty site count from a clean cell whose wall lies only about there, which can shift them by 0.1 Å or more. A climbing elastic band joins each place to the next. It began on the clean wall's path, and on another too where PET-MAD found a lower one from other orders of the moving rows. The wall was held flat, so that all the rows of atoms in one plane reverse together, and PET-MAD proposed the band's steps. A wall that moves row by row meets lower barriers. The values in r²SCAN, PBEsol, LDA and HSE06 are single points on the main method's structures, stretched to each one's own lattice, which tend to agree better than separate relaxations would. Our DFT code's energies are on a shifted 2×2×1 k-mesh, at a cutoff of 540 eV (510 in HSE06). Its search for lower electronic states was on for each of those points, which were closed shells, without spin.", "numerical_checks": "For 55 cases in AlN, GaN and ZnO, a cell of 1.5 or 2 times the area, with longer columns, changed 54 bindings by 0.012 eV on average (7% of their mean size, and 0.15 eV at most, though some under 0.04 eV rose by half or more), and one by 0.22 eV, or 46% (GaN's N vacancy with a charge of +3, which took another form in the wider cell). But the barrier through the defect, less the clean wall's, fell in 46 of the 47 that have one, on average by about 100% of its mean size, and in nine enough to change its sign. For three defects in PbTiO₃, at 2.25 times the area, those two changes were 27% and 87%. For six at HfO₂'s Pbca wall, at twice the area, they were 7% and 104%, and for a charged vacancy the second changed sign. At another of HfO₂'s (010) walls three bindings fell by 8 to 38%, most for a charged vacancy that had held the wall partway through a step. So barriers, and such bindings, hold only for the cell that is named. Other walls of fluorites, and the niobates, hadn't been compared so. In 16 cases VASP's bindings on the same structures differed by 4% on average. Three times as many shaken copies changed none of 15 defects in AlN, HfO₂ and PbTiO₃ by over 1 meV, but shakes can miss a lower form altogether. Only fluorites can have had such starts, and the method says if they did. ", "series": ["The 180° wall on (10-10), the zigzag inversion boundary IDB*, in AlN, on its own relaxed lattice, with a defect at (0.333, 0.667, 0) of the non-polar parent's cell, in a supercell of 432 sites, changing the defect", "The 180° wall on (10-10), the zigzag inversion boundary IDB*, in AlN, with Sc in place of Al, neutral, at (0.333, 0.667, 0) of the non-polar parent's cell, changing the cell's width"], "lab_check": "No measured barrier or binding energy was found, nor any directly measured wall energy, so those are unchecked. The main method met five of six marks on walls' structure and gap, which were set beforehand. At GaN's (10-10) wall one domain's Ga layers lie 7.5 pm along c from the other's N layers, against a measured 8 ± 1 (7% less), and the wall expands by 4.7 pm, against 0 ± 4, which is the miss (1.7% of the planes' spacing; Labat et al., doi:10.1021/acsnano.5b03857). That plane is lower than (11-20), as is seen. The gap there is unchanged within 0.4%, where luminescence suggests a fall of 0.55% (arXiv:1607.04036). That met its mark only barely, so small changes of a gap shouldn't be trusted. In GaN with 31% Sc, the steps between facing columns are 2% larger for the metals, and 15% smaller for N, than those imaged in a film that its authors modelled at that share (arXiv:2312.08645).", "frame": "The wall lies in the xy plane, with the domain A above it and B below, and a step moves it upwards, so that B grows. From the non-polar parent, A's cations are shifted against its anions towards +x, and B's towards −x, and at a 90° wall both towards +z as well. A row is a line of atoms along x.", "meanings": "The binding energy is how far the lowest of the wall's places lies below the defect deep in the domain that it prefers. It's about zero or negative for a defect that repels the wall. The highest climb is the largest rise from any place to a later one as the wall passes, where steps beyond those calculated are taken to have the clean barrier.", "binding_energy_eV": {"r²SCAN+rVV10": 0.087, "r²SCAN": 0.08, "PBEsol": 0.095, "LDA": 0.101, "HSE06": 0.09}, "energy_deep_in_B_less_that_deep_in_A_eV": {"r²SCAN+rVV10": 0.0, "r²SCAN": 0.0, "PBEsol": 0.0, "LDA": 0.0, "HSE06": 0.0}, "clean_wall's_barrier_eV": {"r²SCAN+rVV10": 6.034, "r²SCAN": 6.017, "PBEsol": 5.594, "LDA": 5.791, "HSE06": 5.947}, "barrier_of_the_step_through_the_defect_upwards_and_downwards_eV": {"r²SCAN+rVV10": [6.046, 5.912], "r²SCAN": [6.032, 5.905], "PBEsol": [5.585, 5.46], "LDA": [5.774, 5.64], "HSE06": [5.959, 5.831]}, "highest_climb_to_pass_the_defect_upwards_and_downwards_eV": {"r²SCAN+rVV10": [6.121, 6.132], "r²SCAN": [6.097, 6.106], "PBEsol": [5.689, 5.689], "LDA": [5.892, 5.896], "HSE06": [6.037, 6.037]}, "agreement": "The methods agree on the sign of the defect's binding energy to the wall, and span 21% of the largest value. The methods agree on the sign of the barrier of the step through the defect, as the mean of its two directions, less the clean wall's, and span 43% of the largest value. The methods agree on the sign of the highest climb to pass the defect, in the harder direction, less the clean wall's barrier, and span 14% of the largest value.", "as_the_wall_passes": {"states": ["defect deep in A", "wall 3.6 Å below the defect", "top of band 1", "wall 0.9 Å below the defect", "top of band 2", "wall 1.8 Å above the defect", "top of band 3", "wall 4.5 Å above the defect", "defect deep in B"], "energies_eV": {"r²SCAN+rVV10": [0.0, -0.015, 6.045, -0.087, 5.959, 0.047, 6.026, 0.005, 0.0], "r²SCAN": [0.0, -0.016, 6.026, -0.08, 5.951, 0.046, 6.006, 0.005, 0.0], "PBEsol": [0.0, -0.011, 5.594, -0.095, 5.49, 0.03, 5.585, 0.004, 0.0], "LDA": [0.0, -0.012, 5.795, -0.101, 5.673, 0.034, 5.782, 0.004, 0.0], "HSE06": [0.0, -0.013, 5.945, -0.09, 5.87, 0.039, 5.934, 0.005, 0.0]}}, "in_r²SCAN+rVV10": {"clean_wall_energy_mJ_per_m2": 257, "single_domain": {"lattice_Å": {"a": 3.104, "c": 4.973}, "change_of_polarisation_as_the_wall_passes_by_Berry_phases_µC_per_cm2": 269.7}, "deep_in_A": {"Sc in place of Al": {"distances_to_the_nearest_counter_ions_Å": [2.04, 2.04, 2.04, 2.07, 2.95], "Bader_charge": 1.88}, "furthest_move_of_a_host_atom": "N, by 0.18 Å"}, "deep_in_B": {"Sc in place of Al": {"distances_to_the_nearest_counter_ions_Å": [2.04, 2.04, 2.04, 2.07, 2.95], "Bader_charge": 1.88}, "furthest_move_of_a_host_atom": "N, by 0.17 Å"}, "at_the_lowest_of_the_wall's_places": {"Sc in place of Al": {"distances_to_the_nearest_counter_ions_Å": [2.03, 2.03, 2.03, 2.12, 2.79], "Bader_charge": 1.88}, "furthest_move_of_a_host_atom": "N, by 0.19 Å"}}, "from_the_last_filled_level_to_the_first_empty_one_on_the_k-mesh_deep_in_A_deep_in_B_and_at_the_lowest_place_eV": {"r²SCAN+rVV10": [5.19, 5.19, 5.0], "HSE06": [5.94, 5.94, 5.89], "with_the_walls_and_no_defect": {"r²SCAN+rVV10": 5.18, "HSE06": 5.93}}, "structure_in_r²SCAN+rVV10": {"about": "The atoms within 3.9 Å of the defect at the lowest of the wall's places, in Å from it.", "atoms": ["Sc 0.000 0.000 0.000", "N -0.468 -1.709 0.988", "N -0.469 1.709 0.988", "N 0.099 -0.001 -2.031", "N 2.123 0.000 -0.015", "Al 2.003 0.000 -1.894", "N -2.790 0.000 0.021", "Al -2.332 1.606 0.924", "Al -2.332 -1.606 0.924", "Al 0.168 3.151 0.032", "Al 0.168 -3.151 0.032", "Al 0.179 -1.583 2.727", "Al 0.179 1.583 2.728", "Al 2.663 1.552 0.877", "Al 2.663 -1.553 0.877", "Al -0.507 1.574 -2.778", "Al -0.507 -1.575 -2.778", "Al -2.958 0.000 -1.875", "N -0.413 0.000 3.581", "N 0.068 3.102 -1.856", "N 0.068 -3.103 -1.856", "N 2.075 -1.554 2.684", "N 2.075 1.554 2.684", "N 2.086 -3.112 0.016", "N 2.087 3.111 0.016"]}, "run_times": ["r²SCAN+rVV10 relaxation of the unit cell in our DFT code, with starts or steps proposed by the learned potential PET-MAD, and its Berry phases (4 atoms): 26 s on 8 vCPUs (AMD EPYC).", "r²SCAN+rVV10 relaxations and elastic bands of a clean wall in our DFT code, with starts or steps proposed by the learned potential PET-MAD (36 atoms): 259 s on 8 vCPUs (AMD EPYC).", "r²SCAN+rVV10 single points in our DFT code, with a search for lower electronic states (36 atoms): 39 s on 8 vCPUs (AMD EPYC).", "r²SCAN+rVV10 relaxations and elastic bands of the clean wall in the defect's cell, in our DFT code, with starts or steps proposed by the learned potential PET-MAD (432 atoms): 4,038 s on 32 vCPUs (AMD EPYC).", "r²SCAN+rVV10 relaxations of the defect with the wall at one place, in our DFT code, with starts or steps proposed by the learned potential PET-MAD, 6 runs (432 atoms): 246 to 291 s each on 16 vCPUs (AMD EPYC).", "r²SCAN+rVV10 relaxations in our DFT code, where the defect's forms at the wall's places differed, from each other's: 6 s on 16 vCPUs (AMD EPYC).", "r²SCAN+rVV10 elastic bands of one step of the wall, in our DFT code, with starts or steps proposed by the learned potential PET-MAD, 3 runs (432 atoms): 4,699 to 7,085 s each on 16 vCPUs (AMD EPYC).", "r²SCAN+rVV10 single points in our DFT code, with a search for lower electronic states, 2 runs (432 atoms): 626 to 1,623 s each on 16 vCPUs (AMD EPYC).", "r²SCAN relaxation of the unit cell in our DFT code, with starts or steps proposed by the learned potential PET-MAD, and its Berry phases (4 atoms): 22 s on 8 vCPUs (AMD EPYC).", "r²SCAN single points in our DFT code, with a search for lower electronic states, 2 runs (432 atoms): 438 to 1,470 s each on 16 vCPUs (AMD EPYC).", "PBEsol relaxation of the unit cell in our DFT code, with starts or steps proposed by the learned potential PET-MAD, and its Berry phases (4 atoms): 20 s on 8 vCPUs (AMD EPYC).", "PBEsol single points in our DFT code, with a search for lower electronic states, 2 runs (432 atoms): 320 to 771 s each on 16 vCPUs (AMD EPYC).", "LDA relaxation of the unit cell in our DFT code, with starts or steps proposed by the learned potential PET-MAD, and its Berry phases (4 atoms): 17 s on 8 vCPUs (AMD EPYC).", "LDA single points in our DFT code, with a search for lower electronic states, 2 runs (432 atoms): 318 to 645 s each on 16 vCPUs (AMD EPYC).", "HSE06 relaxation of the unit cell in our DFT code, with starts or steps proposed by the learned potential PET-MAD (4 atoms): 19 s on 8 vCPUs (AMD EPYC).", "HSE06 single points in our DFT code, with a search for lower electronic states, 2 runs (432 atoms): 184 to 327 s each on one H200."]}